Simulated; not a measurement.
{"formula": "Pd3ZnIn3", "space_group": "R-3m", "property": "plasma frequency and Fermi velocity", "method": {"name": "r²SCAN", "program": "The DFT code and BoltzTraP2 26.3.1", "known_error": "In our tests on 28 metals, its plasma frequencies missed the measured ones by 13% in the median and were mostly too high, most of all in the magnets Fe and FeSn, at 1.7 and 2.6 times the measured."}, "notes": ["BoltzTraP2 interpolated the bands from 1313 irreducible k-points. The sums over the Fermi surface are at 300 K, without spin–orbit coupling. The plasma frequency is Drude's, unscreened. All electrons are taken to have one mean free path λ, which isn't calculated. Correlations that make electrons heavier are left out."], "structure": {"cell": {"a": 8.958, "c": 5.578}, "sites": [["Pd", "9d", 0.5, 0, 0.5], ["Zn", "3a", 0, 0, 0], ["In", "9e", 0.5, 0, 0]], "relaxed_in": "r²SCAN", "starting_structure": "a calculated one from the Alexandria database"}, "values": {"plasma_frequency_eV": 7.23, "rms_fermi_velocity_1e5_m_per_s": 9.99, "resistivity_times_mean_free_path_1e-16_ohm_m2": 9.71, "lowest_plasma_frequency_eV": 7.21, "highest_plasma_frequency_eV": 7.27, "resistivity_times_mean_free_path_along_best_axis_1e-16_ohm_m2": 9.55, "resistivity_times_mean_free_path_along_worst_axis_1e-16_ohm_m2": 9.79}, "ground_state": {"method": "r²SCAN", "program": "dft", "energy_above_hull_meV_per_atom": 105, "magnetic_order": "none"}, "notes_on_the_results": {"notes": ["The plasma frequency is 7.21 eV in the ab plane and 7.27 along c, with a root mean square of 7.23. On their own k-mesh, these sums have 0.37 states per eV and atom at the Fermi level.", "The resistivity times λ is 9.79 × 10⁻¹⁶ Ω m² in the ab plane and 9.55 along c, with a harmonic mean of 9.71."]}, "run_times": {"this_property": ["r²SCAN single point with band energies, 2 runs (7 atoms, 7×7×7 k-mesh): 12 s (bands at 85 k-points) and 31 s (bands at 189 k-points) on 4 vCPUs.", "r²SCAN single point with band energies, 5 runs (7 atoms, 7×7×7 k-mesh): from 10 s (bands at 489 k-points) to 26 s (bands at 1,313 k-points) on 16 vCPUs, summing to 73 s.", "BoltzTraP2, band interpolation and Boltzmann transport, 4 runs (7 atoms, 3 bands): from 10 s (85 irreducible k-points) to 21 s (1,313 irreducible k-points) on 4 vCPUs (AMD EPYC), summing to 53 s.", "Together these used 26 vCPU-minutes."]}}